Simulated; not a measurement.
{"formula": "MgV4O8", "space_group": "C2", "property": "relaxed structure and formation energy", "method": {"name": "r²SCAN+U (U = 1 eV on V)", "program": "dft", "known_error": "On oxides and halides with a U in our tests, it missed measured formation enthalpies by 0.03 eV per atom and volumes by 1% on average. Its competing phases and elements may have used any of our builds. Put on one zero, their energies agreed within 0.13 meV per atom in nine of ten, but about one magnetic run in fifty ended in another state."}, "notes": ["A learned potential took the relaxation's first steps, and DFT finished it. No distortion of lower symmetry was looked for, except any that an order of spins or orbitals brings, so the crystal may be unstable against one.", "The hull is built from a list of measured and predicted phases of these elements, in the same method. Most of those were relaxed by a learned potential and then loosely by DFT, which in a few left the potential's cell as it was.", "The energies of the metals with a U, and of O₂, F₂ and Cl₂, each have a shift that is fitted to measured formation enthalpies.", "A label such as V1 counts that element's sites, in the structure's order.", "The crystal's structure is within 0.1 Å of space group Imm2.", "The formation energy is relative to hcp Mg, V's fitted energy and O₂'s fitted energy.", "Its gap is called direct or indirect in the zone of the magnetic cell, which is twice as large as the crystal's primitive cell and folds its bands.", "In our tests on oxides, the gap in r²SCAN with a U missed measured ones by 0.5 eV on average, and was about as often too wide as too narrow.", "r²SCAN+U can choose the wrong magnetic order, or give one to a crystal that really has none.", "With a U, an order of the d orbitals can distort a crystal far more than it really does."], "caution": "Some of these results are doubtful; see the notes after them.", "structure": {"cell": {"a": 8.502, "b": 7.995, "c": 5.974, "beta": 134.23}, "sites": [["Mg", "2a", 0, 0, 0], ["V", "4c", 0.0001, 0.6096, 0.7513], ["V", "4c", 0.2424, 0.8826, 0.7447], ["O", "4c", 0.0023, 0.8635, 0.7278], ["O", "4c", 0.0034, 0.3893, 0.2258], ["O", "4c", 0.2076, 0.6189, 0.2069], ["O", "4c", 0.222, 0.631, 0.7202]], "relaxed_in": "r²SCAN+U (U = 1 eV on V)", "before_relaxation": {"source": "a calculated one from the Materials Project", "space_group": "Imm2", "cell": {"a": 6.058, "b": 6.168, "c": 8.225}, "sites": [["Mg", "2a", 0, 0, 0], ["V", "4c", 0.2461, 0, 0.3839], ["V", "4d", 0, 0.2536, 0.6183], ["O", "4c", 0.2243, 0, 0.6043], ["O", "4c", 0.2725, 0, 0.1377], ["O", "4d", 0, 0.2088, 0.3796], ["O", "4d", 0, 0.2773, 0.8672]]}}, "values": {"formation_energy_eV_per_atom": -2.524, "energy_above_hull_meV_per_atom": 83, "band_gap_eV": 0.74, "gap_is_direct": false, "least_direct_gap_eV": 0.8, "density_g_per_cm3": 4.06, "volume_Å3_per_atom": 11.19, "magnetic_order": "antiferromagnetic", "kind_of_order_is_decided_in_this_method": true, "net_moment_μB_per_formula_unit": 0.0, "dimensions_of_bonding": 3, "is_polar": true, "nearest_neighbours_Å": {"V–O": 1.77, "Mg–O": 1.97}, "neighbours": {"Mg": "4 O (2 at 1.97 and 2 at 1.99 Å) [MgO₄ tetrahedron, angles 107 to 117°]", "V1": "6 O at 1.77 to 2.04 Å [VO₆ octahedron, uneven bonds, angles 81 to 99°]", "V2": "6 O at 1.91 to 2.07 Å [VO₆ octahedron, angles 80 to 101°]", "O1 and O4": "1 Mg at 1.97 to 1.99 Å and 3 V at 1.98 to 2.04 Å", "O2": "3 V (1 at 1.77, 1 at 2.04 and 1 at 2.07 Å)", "O3": "3 V (1 at 1.91, 1 at 1.95 and 1 at 1.96 Å)"}, "shortest_distances_of_other_pairs_Å": {"V–V": 2.82, "Mg–V": 3.44}, "lowest_mixture_of_other_formulas": [{"formula": "V3O5", "space_group": "P-1", "share_of_atoms": 0.615, "formation_energy_eV_per_atom": -2.519, "structure_is_from": "the Materials Project"}, {"formula": "MgVO3", "space_group": "Cmcm", "share_of_atoms": 0.385, "formation_energy_eV_per_atom": -2.749, "structure_is_from": "the Materials Project"}], "energy_above_that_mixture_meV_per_atom": 83}, "notes_on_the_results": {"notes": ["The crystal's relaxation began in space group Imm2 with 13 atoms in the primitive cell, and didn't keep that symmetry.", "Through its 4 O, Mg shares corners with 12 V. Through its 6 O, each V shares edges with 6 V, and corners with 3 Mg.", "Another structure of this formula, one from the Materials Project in space group C2/m, lies 16 meV per atom below the crystal. That structure has a formation energy of −2.540 eV per atom and 10.5 Å³ per atom, and is listed with 13 atoms in its primitive cell. On its own mesh of k-points, that structure's gap is 0.4 eV in r²SCAN+U (a full calculation may find another magnetic order, and a gap that differs by about 1 eV).", "Occupations of the d shells' natural orbitals, out of 1 for each spin, with U = 1 eV on V: V1, majority 0.97, 0.37, 0.32, 0.28, 0.25 and minority 0.31, 0.27, 0.17, 0.15, 0.10; V2, majority 0.97, 0.89, 0.30, 0.23, 0.17 and minority 0.25, 0.21, 0.12, 0.09, 0.08.", "The electrons with a U may settle in several states, and this is the lowest that a search found in this cell. The orbitals with a U have less symmetry than the starting structure, and the atoms were free to follow."]}, "run_times": {"relaxation_and_ground_state": ["The learned potential PET-OMat, first guess at the structure, which DFT may not use (13 atoms): 9 s on 4 vCPUs (Intel Xeon).", "r²SCAN+U single point, 10 runs: from 8 s (13 atoms, 5×5×5 k-mesh, light settings) to 21 s (13 atoms, 128 k-points, spin-polarised, light settings) on 4 vCPUs (AMD EPYC), summing to 2.7 min.", "r²SCAN+U single point, 12 runs (spin-polarised): from 9 s (26 atoms, 64 k-points, light settings) to 20 s (13 atoms, 360 k-points) on 16 vCPUs, summing to 2.7 min.", "r²SCAN+U search for the lowest filling of the orbitals, 2 runs (spin-polarised, light settings): 21 s (26 atoms, 8 k-points) and 64 s (13 atoms, 16 k-points) on 4 vCPUs (AMD EPYC).", "r²SCAN+U relaxation, 6 runs (spin-polarised): from 15 s (13 atoms, 288 k-points, 2 steps) to 83 s (26 atoms, 72 k-points, 14 steps) on 16 vCPUs, summing to 4.3 min.", "r²SCAN+U single point with band energies, 2 runs (26 atoms, 180 k-points, spin-polarised): 42 s (bands at 34 k-points) and 73 s (bands at 150 k-points) on 16 vCPUs (AMD EPYC).", "Together these used 2.7 vCPU-hours."]}}